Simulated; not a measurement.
{"material": "LaIr₅ on CdZnTe₂(110)", "family": "metallic compounds on III–V and II–VI semiconductors", "design": {"semiconductor": "CdZnTe2", "face": "(110)", "contact": "LaIr5"}, "name": "LaIr₅ on CdZnTe₂(110)", "semiconductor": "CdZnTe2", "semiconductor_face": "(110)", "contact": "LaIr5", "contact_structure": "relaxed from COD 1523280", "contact_space_group": "P6/mmm", "spin": "none, so any magnetic order is left out", "terminating_element": null, "segregated_element": null, "method": "Periodic cells of alternating semiconductor and contact, each with two interfaces and its own orientation of the contact, which takes the strain. The learned potential PET-MAD chose each cell's endings and arrangement. Our DFT code then relaxed all but the semiconductor's middle in r²SCAN (PAW, 480 eV). A barrier joins r²SCAN's Fermi level to the bulk's HSE06 band edges through the electrostatic potential in that middle, with spin–orbit coupling in the valence edge. It and the interface energy are means of the cell's two interfaces. The interface energy is against the bulk semiconductor and the strained contact, whose strain energy is the learned potential's, at the chemical potentials given, which are in the middle of any range that is left free, and against the pure element for any added atoms. That with no reservoir has each cell at the potentials that favour it least, of those that the two crystals allow with the difference between the two mixed elements held as given. A relaxation has settled once its forces are under 0.12 eV/Å and the next step promises under 0.03 eV, or once they are under 0.35 eV/Å and two steps have gained under 0.03 eV.", "check_against_measurements": {"summary": "This method failed its comparison with measurements on such contacts. Against 47 published barriers of cleanly laid contacts on III–V crystals, nearly all pure metals and two on an antimony-covered face, it was 0.30 eV off (root mean square), and 0.19 eV too low on average. The difference between two contacts on one crystal was 0.22 eV off, which is worse than the 0.17 eV of predicting none, though the difference between two semiconductors under one metal did beat that. These compounds, the ordered alloys and interface energies are unchecked. So these values are this method's, and aren't known to be a real contact's.", "properties": {}}, "notes": ["every interface is clean and at 0 K; the search lets the outer 3 to 4 Å of each crystal mix, which for a reactive metal can take up most or all of the contact, as that may be only 11 Å thick", "the search is short and can miss the lowest arrangement, and the barriers have no image lowering or band bending", "the k-mesh is shifted to leave out the zone's centre, so states at a band's very edge aren't sampled; a negative barrier means that the Fermi level lies in the band, and its size is rough", "VASP supplied the band edges' small steps from the k-mesh to the true extrema, and the spin–orbit shift", "the two mixed elements' chemical potentials differ as the energies of formation of CdTe and ZnTe do, or as nearly as the contact allows", "CdZnTe₂ is an ordered crystal, which stands for the alloy with equal parts", "a parent compound's calculated gap is 0.2 to 0.4 eV too narrow, so this crystal's is probably narrower than the real alloy's", "the comparison with measurements above has no II–VI crystal; in a separate one, electron barriers on ZnS, ZnTe and CdTe were nearly 0.4 eV too low"], "caution": "Some of these results are doubtful; see the notes after them.", "electron_barrier_eV": 0.26, "hole_barrier_eV": 1.22, "hse06_band_gap_eV": 1.48, "interface_energy_J_per_m2": -0.07, "interface_energy_with_no_reservoir_J_per_m2": 0.37, "values_are": "means over the cells", "cells_without_a_result": 0, "barrier_standard_error_eV": 0.1, "barrier_standard_error_is": "from the 0.14 eV by which such a contact's cells usually scatter", "chemical_potentials_against_the_elements_eV": {"Cd": -0.56, "Zn": -0.56, "Te": -0.56, "La": -0.94, "Ir": -0.19}, "cells": [{"contact_face": "(11-20)", "contact_strains_percent": [-1.2, -3.6], "area_angstrom2": 114.0, "formula": "Cd24Ir69La18Te53Zn26", "electron_barrier_eV": 0.28, "hole_barrier_eV": 1.2, "interface_energy_J_per_m2": 0.0, "rough_electron_barriers_at_the_semiconductors_upper_and_lower_faces_from_the_field_in_its_middle_eV": [0.34, 0.22], "k_mesh": [4, 2, 1], "largest_force_eV_per_angstrom": 0.069, "relaxation_settled": true, "thickest_mixed_layer_angstrom": 1.3, "contact_atoms": 87, "contact_atoms_over_3.6_angstrom_from_the_semiconductors": 50, "structure_from_the_learned_potential": {"lattice_angstrom": [[8.936, 0.0, 0.0], [0.0, 12.753, 0.0], [2.935, -3.969, 42.784]], "species": ["Ir", "Ir", "Ir", "Ir", "Ir", "La", "Ir", "La", "La", "Ir", "Ir", "Ir", "Ir", "Ir", "Ir", "Ir", "Ir", "Ir", "Ir", "Ir", "Ir", "Ir", "La", "La", "Ir", "La", "Ir", "Ir", "Ir", "Ir", "Zn", "Zn", "Te", "Te", "Te", "La", "La", "Te", "Te", "Te", "Cd", "Cd", "Te", "Cd", "Te", "Cd", "Zn", "Te", "Zn", "Te", "Zn", "Te", "Zn", "Te", "Te", "Cd", "Te", "Cd", "Te", "Cd", "Te", "Cd", "Zn", "Te", "Zn", "Te", "Zn", "Te", "Zn", "Te", "Te", "Cd", "Te", "Cd", "Te", "Cd", "Te", "Cd", "Zn", "Te", "Zn", "Te", "Zn", "Te", "Zn", "Te", "Te", "Cd", "Te", "Cd", "Te", "Cd", "Te", "Cd", "Zn", "Te", "Zn", "Te", "Zn", "Te", "Zn", "Te", "Te", "Cd", "Te", "Cd", "Te", "Cd", "Te", "Cd", "Zn", "Te", "Te", "Zn", "Te", "Zn", "Zn", "Te", "Cd", "Cd", "Te", "Cd", "Cd", "Te", "Te", "Te", "Te", "La", "Zn", "Te", "Te", "Zn", "Te", "Te", "Zn", "Zn", "Ir", "Ir", "Ir", "Ir", "Ir", "Ir", "La", "La", "La", "Ir", "Ir", "Ir", "Ir", "Ir", "Ir", "Ir", "Ir", "Ir", "Ir", "Ir", "La", "Ir", "La", "Ir", "La", "Ir", "Ir", "Ir", "Ir", "Ir", "Ir", "Ir", "Ir", "Ir", "Ir", "Ir", "Ir", "Ir", "Ir", "Ir", "Ir", "Ir", "La", "La", "La", "Ir", "Ir", "Ir", "Ir", "Ir", "Ir", "Ir", "Ir", "Ir"], "cartesian_positions_angstrom": [[2.74, 4.578, -17.404], [0.175, 4.574, -17.379], [-0.09, 0.303, -17.655], [3.047, 0.305, -17.636], [1.483, 10.962, -17.362], [5.921, 8.776, -17.504], [1.472, 6.884, -17.286], [5.915, 4.587, -17.326], [5.927, 0.326, -17.249], [8.767, 8.816, -17.124], [1.475, 2.284, -17.286], [3.13, 8.811, -16.994], [8.091, 2.465, -16.164], [3.786, 2.496, -16.135], [8.13, 11.114, -16.059], [3.76, 11.13, -16.031], [8.131, 6.507, -16.003], [3.697, 6.479, -15.976], [7.421, 8.81, -14.846], [5.939, 2.371, -14.86], [5.943, 6.637, -14.813], [5.985, 11.106, -14.738], [1.35, 9.011, -14.639], [1.482, 4.517, -14.631], [4.432, 8.842, -14.667], [1.464, 0.423, -14.754], [7.618, 0.38, -14.532], [7.368, 4.52, -14.436], [4.261, 0.387, -14.391], [4.55, 4.5, -14.384], [3.67, 10.908, -13.371], [3.724, 6.719, -13.332], [8.176, 2.483, -12.814], [3.635, 2.492, -12.765], [6.182, 9.321, -12.589], [7.3, 6.285, -12.218], [6.089, 0.075, -12.126], [1.534, 7.3, -11.962], [8.825, 11.502, -10.219], [4.701, 5.198, -10.176], [1.898, 9.474, -10.127], [2.534, 3.325, -10.134], [4.148, 11.266, -9.962], [6.7, 3.236, -9.846], [0.093, 4.732, -9.834], [6.592, 9.914, -9.598], [-0.001, -0.03, -7.852], [6.8, 7.818, -7.819], [0.137, 6.353, -7.762], [6.6, 1.349, -7.837], [4.292, -0.008, -7.75], [2.286, 7.867, -7.823], [4.529, 6.38, -7.804], [2.191, 1.561, -7.922], [0.0, 11.288, -5.585], [6.702, 9.564, -5.585], [0.0, 4.912, -5.585], [6.702, 3.188, -5.585], [4.468, 11.288, -5.585], [2.234, 9.564, -5.585], [4.468, 4.912, -5.585], [2.234, 3.188, -5.585], [0.0, 0.0, -3.351], [6.702, 7.841, -3.351], [0.0, 6.376, -3.351], [6.702, 1.464, -3.351], [4.468, 0.0, -3.351], [2.234, 7.841, -3.351], [4.468, 6.376, -3.351], [2.234, 1.464, -3.351], [0.0, 11.288, -1.117], [6.702, 9.564, -1.117], [0.0, 4.912, -1.117], [6.702, 3.188, -1.117], [4.468, 11.288, -1.117], [2.234, 9.564, -1.117], [4.468, 4.912, -1.117], [2.234, 3.188, -1.117], [0.0, 0.0, 1.117], [6.702, 7.841, 1.117], [0.0, 6.376, 1.117], [6.702, 1.464, 1.117], [4.468, 0.0, 1.117], [2.234, 7.841, 1.117], [4.468, 6.376, 1.117], [2.234, 1.464, 1.117], [0.0, 11.288, 3.351], [6.702, 9.564, 3.351], [0.0, 4.912, 3.351], [6.702, 3.188, 3.351], [4.468, 11.288, 3.351], [2.234, 9.564, 3.351], [4.468, 4.912, 3.351], [2.234, 3.188, 3.351], [0.0, 0.0, 5.585], [6.702, 7.841, 5.585], [0.0, 6.376, 5.585], [6.702, 1.464, 5.585], [4.468, 0.0, 5.585], [2.234, 7.841, 5.585], [4.468, 6.376, 5.585], [2.234, 1.464, 5.585], [-0.016, 11.315, 7.801], [6.705, 9.551, 7.807], [0.016, 4.908, 7.838], [6.714, 3.194, 7.805], [4.485, 11.309, 7.85], [2.24, 9.622, 7.732], [4.471, 4.888, 7.806], [2.245, 3.166, 7.832], [8.915, 0.093, 9.965], [2.271, 7.83, 9.894], [6.694, 7.743, 10.023], [4.477, 12.751, 10.093], [6.664, 1.514, 10.09], [0.052, 6.358, 10.094], [4.431, 6.268, 10.073], [2.249, 1.492, 10.141], [6.615, 9.882, 11.72], [2.467, 9.845, 11.84], [0.03, 11.317, 12.096], [6.441, 3.312, 12.224], [2.306, 3.35, 12.248], [8.827, 4.784, 12.296], [4.557, 11.535, 12.465], [4.389, 5.149, 12.468], [1.492, 7.93, 13.697], [8.918, 0.659, 14.611], [8.981, 5.559, 14.855], [6.472, 2.762, 15.269], [2.336, 2.782, 15.337], [8.874, 9.146, 15.338], [6.416, 7.023, 15.435], [2.323, 11.254, 15.559], [6.624, 11.17, 15.826], [2.214, 6.982, 15.92], [7.4, 4.837, 16.801], [7.213, 0.67, 16.885], [1.38, 4.802, 16.887], [1.59, 0.691, 17.014], [8.87, 11.292, 17.039], [7.179, 9.062, 17.126], [4.354, 9.08, 17.08], [4.422, 4.779, 17.281], [4.422, 0.713, 17.159], [8.857, 2.696, 17.328], [8.897, 6.968, 17.31], [1.506, 9.117, 17.393], [6.727, 11.351, 18.49], [2.19, 6.778, 18.504], [6.701, 6.78, 18.574], [6.733, 2.808, 18.622], [2.059, 2.771, 18.663], [2.009, 11.394, 18.647], [4.41, 2.862, 19.744], [5.992, 9.093, 19.595], [8.856, 0.592, 19.752], [2.847, 9.092, 19.646], [8.883, 4.876, 19.713], [4.4, 11.117, 19.763], [8.852, 9.142, 19.924], [4.423, 6.955, 19.809], [5.744, 0.606, 19.841], [2.888, 4.868, 20.178], [5.947, 4.86, 20.176], [3.11, 0.617, 19.896], [2.142, 11.208, 21.245], [2.159, 2.565, 21.305], [2.134, 7.178, 21.21], [6.654, 11.207, 21.199], [6.653, 2.556, 21.291], [6.702, 7.177, 21.215], [8.859, 11.057, 22.573], [8.874, 2.891, 22.704], [8.882, 7.008, 22.624], [1.205, 0.594, 22.626], [1.513, 4.869, 22.391], [1.529, 9.093, 22.87], [4.403, 0.591, 22.631], [4.42, 4.806, 22.876], [4.412, 9.128, 22.457], [7.594, 0.597, 22.63], [7.307, 4.872, 22.402], [7.279, 9.079, 22.877], [6.657, 11.397, 23.995], [6.644, 2.736, 24.064], [6.697, 6.754, 24.086], [2.134, 11.4, 24.008], [2.172, 2.707, 24.052], [2.159, 6.776, 24.019]]}, "structure_relaxed_in_r2scan": {"lattice_angstrom": [[8.936, 0.0, 0.0], [0.0, 12.753, 0.0], [2.936, -4.048, 42.895]], "species": ["Ir", "Ir", "Ir", "Ir", "Ir", "La", "Ir", "La", "La", "Ir", "Ir", "Ir", "Ir", "Ir", "Ir", "Ir", "Ir", "Ir", "Ir", "Ir", "Ir", "Ir", "La", "La", "Ir", "La", "Ir", "Ir", "Ir", "Ir", "Zn", "Zn", "Te", "Te", "Te", "La", "La", "Te", "Te", "Te", "Cd", "Cd", "Te", "Cd", "Te", "Cd", "Zn", "Te", "Zn", "Te", "Zn", "Te", "Zn", "Te", "Te", "Cd", "Te", "Cd", "Te", "Cd", "Te", "Cd", "Zn", "Te", "Zn", "Te", "Zn", "Te", "Zn", "Te", "Te", "Cd", "Te", "Cd", "Te", "Cd", "Te", "Cd", "Zn", "Te", "Zn", "Te", "Zn", "Te", "Zn", "Te", "Te", "Cd", "Te", "Cd", "Te", "Cd", "Te", "Cd", "Zn", "Te", "Zn", "Te", "Zn", "Te", "Zn", "Te", "Te", "Cd", "Te", "Cd", "Te", "Cd", "Te", "Cd", "Zn", "Te", "Te", "Zn", "Te", "Zn", "Zn", "Te", "Cd", "Cd", "Te", "Cd", "Cd", "Te", "Te", "Te", "Te", "La", "Zn", "Te", "Te", "Zn", "Te", "Te", "Zn", "Zn", "Ir", "Ir", "Ir", "Ir", "Ir", "Ir", "La", "La", "La", "Ir", "Ir", "Ir", "Ir", "Ir", "Ir", "Ir", "Ir", "Ir", "Ir", "Ir", "La", "Ir", "La", "Ir", "La", "Ir", "Ir", "Ir", "Ir", "Ir", "Ir", "Ir", "Ir", "Ir", "Ir", "Ir", "Ir", "Ir", "Ir", "Ir", "Ir", "Ir", "La", "La", "La", "Ir", "Ir", "Ir", "Ir", "Ir", "Ir", "Ir", "Ir", "Ir"], "cartesian_positions_angstrom": [[2.742, 4.651, -17.43], [0.194, 4.649, -17.433], [-0.035, 0.373, -17.73], [2.989, 0.376, -17.692], [1.478, 10.984, -17.294], [5.934, 8.833, -17.578], [1.471, 6.926, -17.293], [5.925, 4.591, -17.391], [5.936, 0.401, -17.347], [8.733, 8.871, -17.205], [1.473, 2.4, -17.294], [3.168, 8.874, -17.081], [8.078, 2.514, -16.212], [3.809, 2.542, -16.196], [8.11, 11.177, -16.139], [3.774, 11.212, -16.106], [8.1, 6.585, -16.093], [3.732, 6.55, -16.036], [7.468, 8.89, -14.85], [5.94, 2.442, -14.838], [5.94, 6.726, -14.836], [5.971, 11.127, -14.783], [1.377, 8.976, -14.712], [1.482, 4.595, -14.702], [4.401, 8.923, -14.698], [1.453, 0.465, -14.835], [7.544, 0.412, -14.555], [7.352, 4.606, -14.476], [4.302, 0.439, -14.356], [4.586, 4.589, -14.39], [3.651, 10.982, -13.397], [3.719, 6.802, -13.368], [8.167, 2.541, -12.906], [3.565, 2.55, -12.878], [6.132, 9.264, -12.627], [7.279, 6.234, -12.205], [6.143, 0.032, -12.147], [1.545, 7.281, -11.972], [8.836, 11.46, -10.191], [4.694, 5.176, -10.144], [1.925, 9.442, -10.167], [2.56, 3.286, -10.184], [4.139, 11.26, -9.968], [6.698, 3.213, -9.907], [0.108, 4.678, -9.802], [6.574, 9.917, -9.627], [0.002, -0.03, -7.865], [6.803, 7.824, -7.823], [0.138, 6.35, -7.788], [6.603, 1.352, -7.844], [4.29, -0.014, -7.775], [2.294, 7.86, -7.821], [4.539, 6.378, -7.814], [2.194, 1.554, -7.913], [0.0, 11.288, -5.585], [6.702, 9.564, -5.585], [0.0, 4.912, -5.585], [6.702, 3.188, -5.585], [4.468, 11.288, -5.585], [2.234, 9.564, -5.585], [4.468, 4.912, -5.585], [2.234, 3.188, -5.585], [0.0, 0.0, -3.351], [6.702, 7.841, -3.351], [0.0, 6.376, -3.351], [6.702, 1.464, -3.351], [4.468, 0.0, -3.351], [2.234, 7.841, -3.351], [4.468, 6.376, -3.351], [2.234, 1.464, -3.351], [0.0, 11.288, -1.117], [6.702, 9.564, -1.117], [0.0, 4.912, -1.117], [6.702, 3.188, -1.117], [4.468, 11.288, -1.117], [2.234, 9.564, -1.117], [4.468, 4.912, -1.117], [2.234, 3.188, -1.117], [0.0, 0.0, 1.117], [6.702, 7.841, 1.117], [0.0, 6.376, 1.117], [6.702, 1.464, 1.117], [4.468, 0.0, 1.117], [2.234, 7.841, 1.117], [4.468, 6.376, 1.117], [2.234, 1.464, 1.117], [0.0, 11.288, 3.351], [6.702, 9.564, 3.351], [0.0, 4.912, 3.351], [6.702, 3.188, 3.351], [4.468, 11.288, 3.351], [2.234, 9.564, 3.351], [4.468, 4.912, 3.351], [2.234, 3.188, 3.351], [0.0, 0.0, 5.585], [6.702, 7.841, 5.585], [0.0, 6.376, 5.585], [6.702, 1.464, 5.585], [4.468, 0.0, 5.585], [2.234, 7.841, 5.585], [4.468, 6.376, 5.585], [2.234, 1.464, 5.585], [-0.026, 11.311, 7.789], [6.707, 9.523, 7.844], [0.025, 4.912, 7.839], [6.727, 3.197, 7.821], [4.488, 11.285, 7.82], [2.224, 9.624, 7.745], [4.481, 4.878, 7.784], [2.246, 3.164, 7.855], [8.914, 0.108, 9.96], [2.3, 7.818, 9.891], [6.715, 7.72, 10.051], [4.489, 12.71, 10.077], [6.654, 1.511, 10.089], [0.085, 6.349, 10.131], [4.441, 6.236, 10.07], [2.27, 1.48, 10.143], [6.676, 9.858, 11.761], [2.476, 9.802, 11.895], [0.068, 11.319, 12.058], [6.42, 3.24, 12.313], [2.308, 3.315, 12.315], [8.811, 4.712, 12.278], [4.583, 11.492, 12.43], [4.392, 5.124, 12.441], [1.323, 7.919, 13.644], [8.907, 0.658, 14.594], [8.941, 5.519, 14.84], [6.451, 2.778, 15.328], [2.339, 2.82, 15.4], [8.804, 9.217, 15.306], [6.348, 7.039, 15.518], [2.356, 11.269, 15.629], [6.631, 11.175, 15.846], [2.144, 7.032, 15.908], [7.374, 4.863, 16.785], [7.247, 0.673, 16.874], [1.363, 4.833, 16.89], [1.537, 0.718, 17.001], [8.873, 11.29, 17.074], [7.184, 9.071, 17.153], [4.337, 9.106, 17.24], [4.4, 4.829, 17.307], [4.421, 0.727, 17.201], [8.835, 2.73, 17.33], [8.89, 6.958, 17.377], [1.438, 9.113, 17.339], [6.76, 11.376, 18.545], [2.147, 6.806, 18.599], [6.716, 6.815, 18.647], [6.736, 2.839, 18.677], [2.032, 2.758, 18.693], [2.057, 11.396, 18.642], [4.394, 2.839, 19.76], [6.054, 9.124, 19.688], [8.866, 0.609, 19.846], [2.761, 9.118, 19.725], [8.871, 4.854, 19.828], [4.411, 11.121, 19.791], [8.857, 9.162, 20.042], [4.42, 7.026, 19.796], [5.718, 0.612, 19.871], [2.918, 4.885, 20.227], [5.886, 4.887, 20.225], [3.115, 0.61, 19.94], [2.162, 11.23, 21.284], [2.16, 2.58, 21.33], [2.152, 7.157, 21.285], [6.636, 11.24, 21.263], [6.623, 2.585, 21.339], [6.683, 7.162, 21.288], [8.868, 11.065, 22.676], [8.87, 2.905, 22.695], [8.88, 6.963, 22.699], [1.182, 0.607, 22.68], [1.57, 4.868, 22.436], [1.556, 9.089, 22.948], [4.405, 0.606, 22.67], [4.414, 4.787, 23.002], [4.414, 9.159, 22.422], [7.606, 0.61, 22.688], [7.244, 4.877, 22.44], [7.258, 9.076, 22.954], [6.61, 11.373, 24.025], [6.643, 2.728, 24.127], [6.681, 6.788, 24.145], [2.18, 11.389, 24.04], [2.173, 2.7, 24.103], [2.164, 6.804, 24.097]]}}, {"contact_face": "(0001)", "contact_strains_percent": [-3.6, -4.7], "area_angstrom2": 114.0, "formula": "Cd24Ir78La23Te48Zn24", "electron_barrier_eV": 0.24, "hole_barrier_eV": 1.24, "interface_energy_J_per_m2": -0.14, "rough_electron_barriers_at_the_semiconductors_upper_and_lower_faces_from_the_field_in_its_middle_eV": [0.36, 0.12], "k_mesh": [4, 2, 1], "largest_force_eV_per_angstrom": 0.086, "relaxation_settled": true, "thickest_mixed_layer_angstrom": 0.1, "contact_atoms": 101, "contact_atoms_over_3.6_angstrom_from_the_semiconductors": 76, "structure_from_the_learned_potential": {"lattice_angstrom": [[-8.936, 0.0, 0.0], [-4.468, -12.753, 0.0], [-2.757, -2.295, 42.897]], "species": ["Ir", "Ir", "Ir", "Ir", "Ir", "Ir", "Ir", "Ir", "Ir", "Ir", "Ir", "Ir", "Ir", "Ir", "Ir", "La", "La", "La", "La", "La", "Ir", "Ir", "Ir", "Ir", "Ir", "Ir", "La", "Te", "Zn", "Zn", "Zn", "Te", "Te", "Zn", "Te", "Te", "Te", "Cd", "Te", "Te", "Cd", "Cd", "Cd", "Zn", "Te", "Zn", "Te", "Zn", "Te", "Zn", "Te", "Te", "Cd", "Te", "Cd", "Te", "Cd", "Te", "Cd", "Zn", "Te", "Zn", "Te", "Zn", "Te", "Zn", "Te", "Te", "Cd", "Te", "Cd", "Te", "Cd", "Te", "Cd", "Zn", "Te", "Zn", "Te", "Zn", "Te", "Zn", "Te", "Te", "Cd", "Te", "Cd", "Te", "Cd", "Te", "Cd", "Zn", "Te", "Zn", "Te", "Zn", "Te", "Zn", "Te", "Te", "Cd", "Te", "Cd", "Te", "Cd", "Te", "Cd", "Zn", "Zn", "Zn", "Zn", "Te", "Te", "Te", "Te", "Te", "Te", "Cd", "Te", "Cd", "Te", "La", "Cd", "Cd", "La", "Ir", "Ir", "Ir", "Ir", "La", "Ir", "Ir", "La", "Ir", "La", "La", "La", "Ir", "Ir", "Ir", "Ir", "Ir", "Ir", "Ir", "Ir", "Ir", "Ir", "Ir", "Ir", "Ir", "Ir", "Ir", "Ir", "Ir", "Ir", "Ir", "Ir", "Ir", "Ir", "Ir", "Ir", "Ir", "La", "La", "La", "La", "La", "Ir", "Ir", "Ir", "Ir", "Ir", "Ir", "Ir", "Ir", "Ir", "Ir", "Ir", "Ir", "Ir", "Ir", "Ir", "Ir", "Ir", "Ir", "Ir", "Ir", "Ir", "Ir", "Ir", "Ir", "Ir", "La", "La", "La", "La", "La"], "cartesian_positions_angstrom": [[-11.196, -10.954, -16.956], [-11.208, -8.411, -16.919], [-4.513, -4.541, -16.873], [-2.262, -5.832, -16.892], [-9.011, -7.231, -16.617], [-6.888, -3.394, -16.644], [-6.707, -0.804, -16.906], [-2.299, -3.246, -16.93], [-4.472, -9.597, -16.585], [-6.684, -5.96, -16.974], [-9.002, -1.921, -16.598], [-9.005, -12.215, -16.57], [-6.688, -10.995, -16.884], [-6.783, -8.471, -16.664], [-2.282, -0.781, -16.517], [-9.09, -4.771, -15.009], [-13.004, -11.92, -14.88], [-4.906, -1.93, -14.824], [-9.216, -9.734, -14.847], [-4.014, -7.227, -14.758], [-3.192, -4.28, -14.646], [-5.826, -4.959, -14.675], [-7.256, -7.138, -14.501], [-6.173, -9.664, -14.476], [-7.322, -12.141, -14.444], [-7.852, -2.065, -14.281], [-1.598, -1.915, -13.477], [-6.94, -3.927, -12.58], [-8.63, -6.67, -12.47], [-6.186, -8.024, -12.457], [-8.673, -12.533, -12.381], [-6.102, -11.173, -12.248], [-10.943, -11.071, -12.285], [-7.691, -0.724, -12.214], [-2.202, -5.12, -12.326], [-4.624, -7.747, -10.217], [-4.262, -1.364, -10.152], [-2.159, -3.332, -10.074], [-8.882, -1.466, -9.951], [-8.994, -7.804, -10.035], [-11.324, -9.442, -9.998], [-6.796, -9.57, -9.859], [-6.514, -3.08, -9.899], [-8.964, -6.376, -7.786], [-11.136, -11.27, -7.855], [-4.536, -6.416, -7.834], [-6.677, -11.332, -7.76], [-4.436, -0.02, -7.809], [-6.718, -4.914, -7.829], [-8.88, 0.026, -7.752], [-2.283, -4.949, -7.819], [-8.936, -7.841, -5.585], [-11.169, -9.564, -5.585], [-4.468, -7.841, -5.585], [-6.702, -9.564, -5.585], [-4.468, -1.464, -5.585], [-6.702, -3.188, -5.585], [-8.936, -1.464, -5.585], [-2.234, -3.188, -5.585], [-8.936, -6.376, -3.351], [-11.169, -11.288, -3.351], [-4.468, -6.376, -3.351], [-6.702, -11.288, -3.351], [-4.468, 0.0, -3.351], [-6.702, -4.912, -3.351], [-8.936, 0.0, -3.351], [-2.234, -4.912, -3.351], [-8.936, -7.841, -1.117], [-11.169, -9.564, -1.117], [-4.468, -7.841, -1.117], [-6.702, -9.564, -1.117], [-4.468, -1.464, -1.117], [-6.702, -3.188, -1.117], [-8.936, -1.464, -1.117], [-2.234, -3.188, -1.117], [-8.936, -6.376, 1.117], [-11.169, -11.288, 1.117], [-4.468, -6.376, 1.117], [-6.702, -11.288, 1.117], [-4.468, 0.0, 1.117], [-6.702, -4.912, 1.117], [-8.936, 0.0, 1.117], [-2.234, -4.912, 1.117], [-8.936, -7.841, 3.351], [-11.169, -9.564, 3.351], [-4.468, -7.841, 3.351], [-6.702, -9.564, 3.351], [-4.468, -1.464, 3.351], [-6.702, -3.188, 3.351], [-8.936, -1.464, 3.351], [-2.234, -3.188, 3.351], [-8.936, -6.376, 5.585], [-11.169, -11.288, 5.585], [-4.468, -6.376, 5.585], [-6.702, -11.288, 5.585], [-4.468, 0.0, 5.585], [-6.702, -4.912, 5.585], [-8.936, 0.0, 5.585], [-2.234, -4.912, 5.585], [-8.91, -7.909, 7.731], [-11.194, -9.539, 7.799], [-4.463, -7.758, 7.921], [-6.615, -9.553, 7.806], [-4.498, -1.627, 7.685], [-6.795, -3.316, 7.903], [-8.929, -1.497, 7.777], [-2.19, -3.252, 7.835], [-8.982, -6.429, 9.858], [-4.342, -0.152, 9.77], [-8.695, -0.09, 9.967], [-4.695, -6.229, 10.141], [-2.292, -4.921, 10.097], [-6.548, -11.359, 10.037], [-11.006, -11.254, 10.066], [-6.925, -4.786, 10.326], [-4.377, -1.745, 12.024], [-9.057, -8.1, 12.036], [-1.701, -3.017, 12.254], [-8.414, -1.334, 12.288], [-11.599, -9.374, 12.525], [-4.826, -7.368, 12.54], [-8.696, -11.273, 12.541], [-5.071, -11.327, 12.596], [-8.85, -5.233, 12.656], [-4.103, -4.321, 13.957], [-4.923, -1.44, 14.642], [-10.427, -4.481, 14.747], [-9.431, -7.156, 14.678], [-3.885, -10.161, 14.847], [-6.924, -8.638, 14.988], [-6.326, -11.301, 14.951], [-10.225, -9.706, 15.057], [-2.132, -1.464, 15.212], [-8.786, -11.722, 15.22], [-11.892, -12.689, 15.276], [-3.221, -7.167, 15.456], [-7.46, -4.254, 15.496], [-4.97, -3.095, 16.587], [-9.703, -5.759, 16.936], [-9.421, -8.278, 17.034], [-5.041, -10.761, 17.068], [-2.852, -4.292, 17.144], [-5.191, -5.568, 17.201], [-9.455, -3.093, 17.118], [-5.014, -0.631, 17.165], [-11.787, -9.519, 17.231], [-7.368, -6.82, 17.43], [-0.414, -0.52, 17.528], [-5.173, -8.201, 17.441], [-7.258, -11.923, 17.436], [-9.588, -10.788, 17.54], [-7.179, -1.935, 17.588], [-4.202, -9.658, 19.435], [-9.099, -6.964, 19.404], [-4.441, -4.086, 19.237], [-8.88, -2.099, 19.574], [-8.869, -12.193, 19.524], [-10.344, -9.244, 19.453], [-5.867, -6.82, 19.501], [-10.13, -4.475, 19.246], [-5.52, -1.739, 19.566], [-5.721, -11.765, 19.524], [-11.752, -12.149, 19.604], [-7.322, -9.387, 19.504], [-3.038, -6.801, 19.405], [-7.261, -4.388, 19.624], [-2.678, -1.787, 19.35], [-9.523, -10.713, 21.554], [-5.086, -8.194, 21.552], [-9.636, -5.644, 21.573], [-4.973, -3.03, 21.735], [-0.591, -0.554, 21.651], [-5.052, -10.729, 21.889], [-9.528, -8.19, 21.84], [-5.017, -5.578, 21.692], [-9.513, -3.126, 21.94], [-5.05, -0.501, 21.99], [-11.771, -9.461, 21.629], [-7.327, -6.868, 21.706], [-2.812, -4.266, 21.363], [-7.257, -1.87, 21.616], [-7.286, -11.987, 21.579], [-4.084, -9.43, 23.949], [-8.929, -6.71, 23.901], [-4.116, -4.161, 23.918], [-8.56, -1.853, 23.927], [-8.696, -11.755, 23.958], [-10.348, -9.664, 23.916], [-5.733, -6.859, 23.819], [-10.46, -4.515, 24.015], [-5.806, -2.008, 24.054], [-6.049, -11.947, 23.922], [-11.778, -12.108, 23.862], [-7.244, -9.27, 23.84], [-2.876, -6.93, 23.743], [-7.272, -4.433, 23.864], [-2.738, -1.73, 23.856]]}, "structure_relaxed_in_r2scan": {"lattice_angstrom": [[-8.936, 0.0, 0.0], [-4.468, -12.753, 0.0], [-2.748, -2.308, 42.962]], "species": ["Ir", "Ir", "Ir", "Ir", "Ir", "Ir", "Ir", "Ir", "Ir", "Ir", "Ir", "Ir", "Ir", "Ir", "Ir", "La", "La", "La", "La", "La", "Ir", "Ir", "Ir", "Ir", "Ir", "Ir", "La", "Te", "Zn", "Zn", "Zn", "Te", "Te", "Zn", "Te", "Te", "Te", "Cd", "Te", "Te", "Cd", "Cd", "Cd", "Zn", "Te", "Zn", "Te", "Zn", "Te", "Zn", "Te", "Te", "Cd", "Te", "Cd", "Te", "Cd", "Te", "Cd", "Zn", "Te", "Zn", "Te", "Zn", "Te", "Zn", "Te", "Te", "Cd", "Te", "Cd", "Te", "Cd", "Te", "Cd", "Zn", "Te", "Zn", "Te", "Zn", "Te", "Zn", "Te", "Te", "Cd", "Te", "Cd", "Te", "Cd", "Te", "Cd", "Zn", "Te", "Zn", "Te", "Zn", "Te", "Zn", "Te", "Te", "Cd", "Te", "Cd", "Te", "Cd", "Te", "Cd", "Zn", "Zn", "Zn", "Zn", "Te", "Te", "Te", "Te", "Te", "Te", "Cd", "Te", "Cd", "Te", "La", "Cd", "Cd", "La", "Ir", "Ir", "Ir", "Ir", "La", "Ir", "Ir", "La", "Ir", "La", "La", "La", "Ir", "Ir", "Ir", "Ir", "Ir", "Ir", "Ir", "Ir", "Ir", "Ir", "Ir", "Ir", "Ir", "Ir", "Ir", "Ir", "Ir", "Ir", "Ir", "Ir", "Ir", "Ir", "Ir", "Ir", "Ir", "La", "La", "La", "La", "La", "Ir", "Ir", "Ir", "Ir", "Ir", "Ir", "Ir", "Ir", "Ir", "Ir", "Ir", "Ir", "Ir", "Ir", "Ir", "Ir", "Ir", "Ir", "Ir", "Ir", "Ir", "Ir", "Ir", "Ir", "Ir", "La", "La", "La", "La", "La"], "cartesian_positions_angstrom": [[-11.216, -10.956, -16.981], [-11.228, -8.406, -16.944], [-4.544, -4.559, -16.848], [-2.284, -5.832, -16.799], [-9.029, -7.221, -16.697], [-6.882, -3.382, -16.64], [-6.762, -0.783, -16.924], [-2.353, -3.26, -16.962], [-4.51, -9.609, -16.645], [-6.716, -5.955, -16.931], [-9.018, -1.951, -16.628], [-9.007, -12.234, -16.663], [-6.727, -11.011, -16.917], [-6.842, -8.496, -16.732], [-2.299, -0.805, -16.543], [-9.092, -4.758, -15.041], [-13.077, -11.961, -14.984], [-4.883, -1.905, -14.928], [-9.283, -9.732, -14.963], [-4.088, -7.272, -14.842], [-3.182, -4.341, -14.66], [-5.885, -4.931, -14.668], [-7.291, -7.168, -14.54], [-6.238, -9.689, -14.535], [-7.367, -12.137, -14.464], [-7.8, -2.081, -14.293], [-1.617, -1.913, -13.497], [-6.933, -3.903, -12.557], [-8.588, -6.605, -12.477], [-6.282, -8.096, -12.493], [-8.696, -12.461, -12.39], [-6.087, -11.178, -12.292], [-10.966, -11.062, -12.307], [-7.696, -0.716, -12.242], [-2.188, -5.145, -12.352], [-4.654, -7.767, -10.228], [-4.221, -1.356, -10.157], [-2.129, -3.359, -10.117], [-8.865, -1.477, -9.945], [-9.002, -7.809, -10.036], [-11.342, -9.448, -10.029], [-6.827, -9.601, -9.898], [-6.484, -3.027, -9.882], [-8.959, -6.373, -7.812], [-11.123, -11.262, -7.853], [-4.53, -6.428, -7.866], [-6.669, -11.327, -7.754], [-4.426, -0.019, -7.833], [-6.704, -4.908, -7.83], [-8.868, 0.034, -7.774], [-2.28, -4.949, -7.82], [-8.936, -7.841, -5.585], [-11.169, -9.564, -5.585], [-4.468, -7.841, -5.585], [-6.702, -9.564, -5.585], [-4.468, -1.464, -5.585], [-6.702, -3.188, -5.585], [-8.936, -1.464, -5.585], [-2.234, -3.188, -5.585], [-8.936, -6.376, -3.351], [-11.169, -11.288, -3.351], [-4.468, -6.376, -3.351], [-6.702, -11.288, -3.351], [-4.468, 0.0, -3.351], [-6.702, -4.912, -3.351], [-8.936, 0.0, -3.351], [-2.234, -4.912, -3.351], [-8.936, -7.841, -1.117], [-11.169, -9.564, -1.117], [-4.468, -7.841, -1.117], [-6.702, -9.564, -1.117], [-4.468, -1.464, -1.117], [-6.702, -3.188, -1.117], [-8.936, -1.464, -1.117], [-2.234, -3.188, -1.117], [-8.936, -6.376, 1.117], [-11.169, -11.288, 1.117], [-4.468, -6.376, 1.117], [-6.702, -11.288, 1.117], [-4.468, 0.0, 1.117], [-6.702, -4.912, 1.117], [-8.936, 0.0, 1.117], [-2.234, -4.912, 1.117], [-8.936, -7.841, 3.351], [-11.169, -9.564, 3.351], [-4.468, -7.841, 3.351], [-6.702, -9.564, 3.351], [-4.468, -1.464, 3.351], [-6.702, -3.188, 3.351], [-8.936, -1.464, 3.351], [-2.234, -3.188, 3.351], [-8.936, -6.376, 5.585], [-11.169, -11.288, 5.585], [-4.468, -6.376, 5.585], [-6.702, -11.288, 5.585], [-4.468, 0.0, 5.585], [-6.702, -4.912, 5.585], [-8.936, 0.0, 5.585], [-2.234, -4.912, 5.585], [-8.916, -7.907, 7.728], [-11.199, -9.542, 7.827], [-4.464, -7.757, 7.91], [-6.621, -9.547, 7.828], [-4.49, -1.619, 7.678], [-6.786, -3.304, 7.92], [-8.921, -1.499, 7.758], [-2.191, -3.244, 7.861], [-8.998, -6.433, 9.882], [-4.344, -0.127, 9.767], [-8.698, -0.07, 9.956], [-4.679, -6.23, 10.169], [-2.284, -4.921, 10.097], [-6.535, -11.357, 10.02], [-10.995, -11.254, 10.064], [-6.93, -4.805, 10.296], [-4.373, -1.768, 12.002], [-9.082, -8.092, 12.084], [-1.7, -3.009, 12.332], [-8.416, -1.328, 12.244], [-11.637, -9.332, 12.644], [-4.832, -7.323, 12.575], [-8.647, -11.265, 12.587], [-5.05, -11.35, 12.707], [-8.905, -5.234, 12.712], [-4.152, -4.317, 13.962], [-4.877, -1.345, 14.614], [-10.44, -4.45, 14.815], [-9.416, -7.18, 14.677], [-3.816, -10.216, 14.959], [-6.902, -8.541, 15.086], [-6.316, -11.265, 15.034], [-10.21, -9.697, 15.136], [-2.17, -1.473, 15.287], [-8.756, -11.692, 15.288], [-11.87, -12.786, 15.292], [-3.175, -7.115, 15.564], [-7.446, -4.333, 15.622], [-4.966, -3.061, 16.561], [-9.744, -5.749, 17.021], [-9.429, -8.25, 17.126], [-5.024, -10.732, 17.16], [-2.874, -4.26, 17.197], [-5.205, -5.561, 17.245], [-9.463, -3.114, 17.272], [-4.995, -0.618, 17.208], [-11.792, -9.494, 17.334], [-7.375, -6.811, 17.56], [-0.426, -0.532, 17.522], [-5.159, -8.146, 17.546], [-7.242, -11.94, 17.446], [-9.606, -10.773, 17.527], [-7.178, -1.947, 17.61], [-4.308, -9.657, 19.51], [-9.115, -6.919, 19.506], [-4.465, -4.133, 19.266], [-8.871, -1.96, 19.604], [-8.884, -12.162, 19.559], [-10.245, -9.272, 19.522], [-5.8, -6.686, 19.595], [-10.215, -4.481, 19.366], [-5.498, -1.774, 19.587], [-5.723, -11.837, 19.576], [-11.745, -12.084, 19.664], [-7.31, -9.388, 19.628], [-2.998, -6.866, 19.559], [-7.335, -4.349, 19.756], [-2.697, -1.776, 19.534], [-9.529, -10.722, 21.71], [-5.076, -8.165, 21.611], [-9.608, -5.632, 21.709], [-5.021, -3.071, 21.76], [-0.59, -0.534, 21.756], [-5.071, -10.707, 21.897], [-9.535, -8.185, 21.848], [-5.059, -5.586, 21.889], [-9.527, -3.106, 21.922], [-5.061, -0.521, 21.963], [-11.777, -9.445, 21.643], [-7.322, -6.866, 21.762], [-2.845, -4.32, 21.484], [-7.271, -1.834, 21.668], [-7.298, -11.986, 21.648], [-4.176, -9.334, 23.986], [-8.901, -6.748, 23.981], [-4.152, -4.107, 24.045], [-8.588, -1.844, 23.96], [-8.682, -11.817, 23.994], [-10.453, -9.621, 23.964], [-5.749, -7.006, 23.919], [-10.467, -4.519, 24.02], [-5.861, -2.043, 24.046], [-6.016, -11.953, 23.969], [-11.788, -12.072, 23.829], [-7.334, -9.338, 23.858], [-2.857, -6.904, 23.79], [-7.304, -4.456, 23.892], [-2.758, -1.735, 23.814]]}}], "notes_on_the_results": {"notes": ["at electron barriers under 0.16 eV the Fermi level is inside r²SCAN's own conduction band, whose electrons may hold the barrier up", "a negative interface energy may mean that the two crystals gain by reacting, or may come from where a free chemical potential was put in its range. The barrier is that of the arrangements found, and another search could give a different one", "the search could add or remove atoms at the chemical potentials given, as if from a reservoir, and the interface energy includes what that gained; had the two crystals been their only source, with pure elements left over or the alloy's proportions shifted, the same cells would give 0.37 J/m², or less if those elements reacted in turn"]}, "run_times": ["structure search with the learned potential PET-MAD, 2 runs (190 to 197 atoms): 1,385 to 1,439 s each on 16 vCPUs (AMD EPYC).", "r²SCAN relaxation in our DFT code, 2 runs (190 to 197 atoms): 539 to 579 s each on 60 vCPUs (Intel Xeon).", "r²SCAN single point in our DFT code (190 atoms): 2,160 s on 60 vCPUs (Intel Xeon).", "r²SCAN single point in our DFT code (197 atoms): 331 s on 60 vCPUs (AMD EPYC)."]}